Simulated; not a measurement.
{"formula": "NaAg2CuCl6", "space_group": "P1", "property": "band gap", "method": {"name": "HSE06, without phonons or spin–orbit coupling", "program": "dft", "known_error": "In our tests on 44 magnetic insulators of 3d metals, HSE06 missed the measured gap, mostly an edge of absorption, by 0.7 eV on average, and was usually too wide."}, "notes": ["Whether the gap is direct is judged in the zone of the magnetic cell, which is twice as large as the crystal's primitive cell and folds its bands.", "HSE06 can hold up moments and open a false gap in a compound of more than divalent copper that is really a metal.", "The remaining notes are on the crystal's structure and ground state.", "r²SCAN binds monovalent Cu in halides too weakly against divalent Cu and the metal, by 0.3 to 0.5 eV for each Cu atom in our tests against measurement. So it makes the real CuCl, CuBr and CuI unstable, and halides with less Cu too stable.", "r²SCAN can choose the wrong magnetic order, or give one to a crystal that really has none."], "values": {"band_gap_eV": 0.96, "gap_type": "indirect", "least_direct_gap_eV": 1.11, "sizes_of_the_largest_moments_within_atomic_spheres_μB": {"Cu": 0.66, "Ag": 0.36, "Cl": 0.13}}, "structure": {"cell": {"a": 6.44, "b": 6.511, "c": 6.948, "alpha": 62.44, "beta": 88.44, "gamma": 65.8}, "sites": [["Na", "1a", 0, 0, 0], ["Ag", "1a", 0.298, 0.3988, 0.8911], ["Ag", "1a", 0.8034, 0.3866, 0.4251], ["Cu", "1a", 0.4797, 0.0217, 0.463], ["Cl", "1a", 0.0697, 0.5056, 0.186], ["Cl", "1a", 0.2654, 0.8657, 0.7001], ["Cl", "1a", 0.4079, 0.8944, 0.2262], ["Cl", "1a", 0.5764, 0.1694, 0.6794], ["Cl", "1a", 0.6844, 0.2114, 0.2159], ["Cl", "1a", 0.8993, 0.509, 0.6844]], "relaxed_in": "r²SCAN", "starting_structure": "a calculated one from the Alexandria database"}, "ground_state": {"method": "r²SCAN", "program": "dft", "energy_above_hull_meV_per_atom": 36, "band_gap_eV": 0.19, "magnetic_order": "antiferromagnetic"}, "run_times": {"this_property": ["HSE06 single point with band energies, 3 runs (20 atoms, 18 k-points, spin-polarised): from 71 s (bands at 7 k-points) to 4.1 min (bands at 10 k-points) on 16 vCPUs, summing to 6.8 min.", "PBEsol+U single point, 2 runs (20 atoms, 8 k-points, spin-polarised): 10 to 23 s each on 4 vCPUs (Intel Xeon).", "PBEsol+U search for the lowest filling of the orbitals (20 atoms, 8 k-points, spin-polarised, light settings): 51 s on 4 vCPUs (Intel Xeon).", "Together these used 1.9 vCPU-hours."]}}